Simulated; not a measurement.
{"material": "amorphous Ba₀.₈Si₀.₂O₁.₂ on GaN", "family": "amorphous insulators on GaN and silicon carbide", "design": {"channel": "GaN", "host": "Ba", "guest": "Si", "share": 0.2, "nitrogen": 0}, "what": "one periodic stack of amorphous Ba₀.₈Si₀.₂O₁.₂ and GaN(0001), with two interfaces", "formula": "Ba36Ga120H18N120O63Si9", "method": "Quenched from the melt with the learned potential PET-MAD, and partly relaxed in r²SCAN with the channel's inner planes held. The barriers use this stack's line-up, HSE06 edges for the channel, and dielectric-dependent PBE0 edges for the vibrating glass. The channel is two mirrored halves, whose backs are capped with hydrogen and face each other across a gap.", "check_against_measurements": {"summary": "Barriers for holes were compared with 18 photoemission values from three groups, mostly of simple oxides on GaN. A change of insulator within one group's values was 0.63 eV off, against 1.03 eV for predicting no change, but among the metal oxides alone it was hardly better than predicting no change. Barriers for electrons failed the same check (1.6 eV off, no better than no change), and oxynitrides, the interface's own dipole and the other properties are unchecked.", "properties": {"barrier for holes": {"bar": "missed, with an error in a change of 0.63 eV, where 0.5 was allowed and predicting no change gives 1.03", "least_change_taken_as_resolved": "0.65 eV"}}, "failed": {"barrier for electrons": "an error in a change of 1.63 eV, against a bar of 0.50 and 1.60 for predicting no change"}}, "known_limit": "Against 12 measured cases on GaN and SiC, ten of this method's conduction edges were within about 0.8 eV, as often high as low. MgO's was about 3 eV too low, and that of an oxide of Al and Ti 1.5 eV too high. So a change in the barrier for electrons between insulators was no better than predicting none.", "caveats": ["By our own rule, a cell is partly crystallised if its cations' strongest Bragg peak is over half a perfect crystal's. Glassy ones have 0.15 to 0.4 of it, and some lie between.", "The hybrid's gaps of these glasses can miss those of real films by about 2 eV either way. Silica's is 9.9 eV against a measured 8.9 (Afanas'ev and Stesmans, 2000), and MgO's barriers on GaN are 2.3 eV for holes and 0.1 for electrons, against a measured 1.2 and 2.8 (Supardan and colleagues, 2019)."], "quench_ps": 13.8, "partly_crystallised": false, "strongest_bragg_peak_of_the_cations": 0.269, "barriers_ev": {"electrons": 1.239, "holes": 0.516}, "r2scan_gap_at_one_k_point_ev": 1.931, "largest_force_left_ev_angstrom": 0.497, "structure_from_learned_potential": {"lattice_angstrom": [[9.567, 5.524, 0.0], [-9.567, 5.524, 0.0], [0.0, 0.0, 51.447]], "sites_fractional": [["Ga", 0.0159, 0.4981, 0.5475], ["Ga", 0.1701, 0.8396, 0.5493], ["Ga", 0.9947, 0.9998, 0.5489], ["Ga", 0.1896, 0.3416, 0.5434], ["Ga", 0.3333, 0.6724, 0.5346], ["Ga", 0.3343, 0.1671, 0.5384], ["Ga", 0.4808, 0.488, 0.5444], ["Ga", 0.6531, 0.8139, 0.5474], ["Ga", 0.5083, 0.0012, 0.5463], ["Ga", 0.6622, 0.3293, 0.547], ["Ga", 0.8334, 0.6568, 0.5484], ["Ga", 0.8357, 0.1692, 0.5467], ["N", 0.166, 0.6739, 0.5326], ["N", 0.3378, 0.0005, 0.5335], ["N", 0.1642, 0.1622, 0.5325], ["N", 0.3355, 0.5091, 0.5285], ["N", 0.5033, 0.836, 0.5313], ["N", 0.4999, 0.3337, 0.5314], ["N", 0.6618, 0.652, 0.5342], ["N", 0.824, 0.9912, 0.5352], ["N", 0.6693, 0.1683, 0.5329], ["N", 0.8401, 0.4928, 0.535], ["N", 0.999, 0.8329, 0.5356], ["N", 0.012, 0.3305, 0.5334], ["Ga", 0.1622, 0.6672, 0.4942], ["Ga", 0.3337, 0.9975, 0.4948], ["Ga", 0.1637, 0.1649, 0.4942], ["Ga", 0.3337, 0.499, 0.4918], ["Ga", 0.5044, 0.8371, 0.4936], ["Ga", 0.5024, 0.3349, 0.4937], ["Ga", 0.6671, 0.6652, 0.4959], ["Ga", 0.8321, 0.9989, 0.4965], ["Ga", 0.6676, 0.1676, 0.4954], ["Ga", 0.8341, 0.499, 0.4964], ["Ga", 0.9993, 0.8333, 0.4968], ["Ga", 0.0006, 0.3329, 0.4955], ["N", 0.0, 0.5, 0.4824], ["N", 0.1667, 0.8333, 0.4824], ["N", 0.0, 0.0, 0.4824], ["N", 0.1667, 0.3333, 0.4824], ["N", 0.3333, 0.6667, 0.4824], ["N", 0.3333, 0.1667, 0.4824], ["N", 0.5, 0.5, 0.4824], ["N", 0.6667, 0.8333, 0.4824], ["N", 0.5, 0.0, 0.4824], ["N", 0.6667, 0.3333, 0.4824], ["N", 0.8333, 0.6667, 0.4824], ["N", 0.8333, 0.1667, 0.4824], ["Ga", 0.0, 0.5, 0.4444], ["Ga", 0.1667, 0.8333, 0.4444], ["Ga", 0.0, 0.0, 0.4444], ["Ga", 0.1667, 0.3333, 0.4444], ["Ga", 0.3333, 0.6667, 0.4444], ["Ga", 0.3333, 0.1667, 0.4444], ["Ga", 0.5, 0.5, 0.4444], ["Ga", 0.6667, 0.8333, 0.4444], ["Ga", 0.5, 0.0, 0.4444], ["Ga", 0.6667, 0.3333, 0.4444], ["Ga", 0.8333, 0.6667, 0.4444], ["Ga", 0.8333, 0.1667, 0.4444], ["N", 0.1667, 0.6667, 0.432], ["N", 0.3333, 1.0, 0.432], ["N", 0.1667, 0.1667, 0.432], ["N", 0.3333, 0.5, 0.432], ["N", 0.5, 0.8333, 0.432], ["N", 0.5, 0.3333, 0.432], ["N", 0.6667, 0.6667, 0.432], ["N", 0.8333, 1.0, 0.432], ["N", 0.6667, 0.1667, 0.432], ["N", 0.8333, 0.5, 0.432], ["N", 0.0, 0.8333, 0.432], ["N", 1.0, 0.3333, 0.432], ["Ga", 0.1667, 0.6667, 0.3939], ["Ga", 0.3333, 1.0, 0.3939], ["Ga", 0.1667, 0.1667, 0.3939], ["Ga", 0.3333, 0.5, 0.3939], ["Ga", 0.5, 0.8333, 0.3939], ["Ga", 0.5, 0.3333, 0.3939], ["Ga", 0.6667, 0.6667, 0.3939], ["Ga", 0.8333, 1.0, 0.3939], ["Ga", 0.6667, 0.1667, 0.3939], ["Ga", 0.8333, 0.5, 0.3939], ["Ga", 0.0, 0.8333, 0.3939], ["Ga", 1.0, 0.3333, 0.3939], ["N", 0.0, 0.5, 0.3815], ["N", 0.1667, 0.8333, 0.3815], ["N", 0.0, 0.0, 0.3815], ["N", 0.1667, 0.3333, 0.3815], ["N", 0.3333, 0.6667, 0.3815], ["N", 0.3333, 0.1667, 0.3815], ["N", 0.5, 0.5, 0.3815], ["N", 0.6667, 0.8333, 0.3815], ["N", 0.5, 0.0, 0.3815], ["N", 0.6667, 0.3333, 0.3815], ["N", 0.8333, 0.6667, 0.3815], ["N", 0.8333, 0.1667, 0.3815], ["Ga", 0.0, 0.5, 0.3434], ["Ga", 0.1667, 0.8333, 0.3434], ["Ga", 0.0, 0.0, 0.3434], ["Ga", 0.1667, 0.3333, 0.3434], ["Ga", 0.3333, 0.6667, 0.3434], ["Ga", 0.3333, 0.1667, 0.3434], ["Ga", 0.5, 0.5, 0.3434], ["Ga", 0.6667, 0.8333, 0.3434], ["Ga", 0.5, 0.0, 0.3434], ["Ga", 0.6667, 0.3333, 0.3434], ["Ga", 0.8333, 0.6667, 0.3434], ["Ga", 0.8333, 0.1667, 0.3434], ["N", 0.1667, 0.6667, 0.331], ["N", 0.3333, 1.0, 0.331], ["N", 0.1667, 0.1667, 0.331], ["N", 0.3333, 0.5, 0.331], ["N", 0.5, 0.8333, 0.331], ["N", 0.5, 0.3333, 0.331], ["N", 0.6667, 0.6667, 0.331], ["N", 0.8333, 1.0, 0.331], ["N", 0.6667, 0.1667, 0.331], ["N", 0.8333, 0.5, 0.331], ["N", 0.0, 0.8333, 0.331], ["N", 1.0, 0.3333, 0.331], ["H", 0.3333, 1.0, 0.3112], ["H", 0.1667, 0.1667, 0.3112], ["H", 0.3333, 0.5, 0.3112], ["H", 0.5, 0.8333, 0.3112], ["H", 0.6667, 0.6667, 0.3112], ["H", 0.6667, 0.1667, 0.3112], ["H", 0.8333, 0.5, 0.3112], ["H", 0.0, 0.8333, 0.3112], ["H", 1.0, 0.3333, 0.3112], ["Ga", 0.0019, 0.5018, 0.9978], ["Ga", 0.1686, 0.8318, 0.9981], ["Ga", 0.0046, 0.005, 0.9993], ["Ga", 0.1744, 0.3384, 0.0019], ["Ga", 0.3391, 0.6712, 0.0016], ["Ga", 0.3396, 0.1745, 0.9985], ["Ga", 0.5181, 0.5033, 0.0038], ["Ga", 0.667, 0.8422, 0.0003], ["Ga", 0.4996, 0.0038, 0.9986], ["Ga", 0.6684, 0.3535, 0.0012], ["Ga", 0.8186, 0.654, 0.0038], ["Ga", 0.8429, 0.1743, 0.9988], ["N", 0.1688, 0.666, 0.012], ["N", 0.3332, 0.0026, 0.0113], ["N", 0.171, 0.1682, 0.0127], ["N", 0.3453, 0.5045, 0.012], ["N", 0.5026, 0.8416, 0.0135], ["N", 0.4996, 0.3324, 0.0154], ["N", 0.6683, 0.6803, 0.0145], ["N", 0.8364, 0.0049, 0.0119], ["N", 0.671, 0.1774, 0.0086], ["N", 0.8416, 0.5022, 0.0145], ["N", 0.9943, 0.8297, 0.0102], ["N", 0.0055, 0.339, 0.0126], ["Ga", 0.1659, 0.6663, 0.0499], ["Ga", 0.3334, 0.0004, 0.0495], ["Ga", 0.1678, 0.1666, 0.0504], ["Ga", 0.3345, 0.5005, 0.0507], ["Ga", 0.5005, 0.8347, 0.0508], ["Ga", 0.4991, 0.3318, 0.0521], ["Ga", 0.6669, 0.6692, 0.052], ["Ga", 0.8341, 0.0007, 0.0501], ["Ga", 0.6673, 0.1678, 0.0494], ["Ga", 0.8351, 0.4995, 0.0516], ["Ga", 0.0004, 0.8338, 0.0497], ["Ga", 0.0002, 0.3345, 0.0503], ["N", 0.0, 0.5, 0.0629], ["N", 0.1667, 0.8333, 0.0629], ["N", 0.0, 0.0, 0.0629], ["N", 0.1667, 0.3333, 0.0629], ["N", 0.3333, 0.6667, 0.0629], ["N", 0.3333, 0.1667, 0.0629], ["N", 0.5, 0.5, 0.0629], ["N", 0.6667, 0.8333, 0.0629], ["N", 0.5, 0.0, 0.0629], ["N", 0.6667, 0.3333, 0.0629], ["N", 0.8333, 0.6667, 0.0629], ["N", 0.8333, 0.1667, 0.0629], ["Ga", 0.0, 0.5, 0.101], ["Ga", 0.1667, 0.8333, 0.101], ["Ga", 0.0, 0.0, 0.101], ["Ga", 0.1667, 0.3333, 0.101], ["Ga", 0.3333, 0.6667, 0.101], ["Ga", 0.3333, 0.1667, 0.101], ["Ga", 0.5, 0.5, 0.101], ["Ga", 0.6667, 0.8333, 0.101], ["Ga", 0.5, 0.0, 0.101], ["Ga", 0.6667, 0.3333, 0.101], ["Ga", 0.8333, 0.6667, 0.101], ["Ga", 0.8333, 0.1667, 0.101], ["N", 0.1667, 0.6667, 0.1134], ["N", 0.3333, 1.0, 0.1134], ["N", 0.1667, 0.1667, 0.1134], ["N", 0.3333, 0.5, 0.1134], ["N", 0.5, 0.8333, 0.1134], ["N", 0.5, 0.3333, 0.1134], ["N", 0.6667, 0.6667, 0.1134], ["N", 0.8333, 1.0, 0.1134], ["N", 0.6667, 0.1667, 0.1134], ["N", 0.8333, 0.5, 0.1134], ["N", 0.0, 0.8333, 0.1134], ["N", 1.0, 0.3333, 0.1134], ["Ga", 0.1667, 0.6667, 0.1514], ["Ga", 0.3333, 1.0, 0.1514], ["Ga", 0.1667, 0.1667, 0.1514], ["Ga", 0.3333, 0.5, 0.1514], ["Ga", 0.5, 0.8333, 0.1514], ["Ga", 0.5, 0.3333, 0.1514], ["Ga", 0.6667, 0.6667, 0.1514], ["Ga", 0.8333, 1.0, 0.1514], ["Ga", 0.6667, 0.1667, 0.1514], ["Ga", 0.8333, 0.5, 0.1514], ["Ga", 0.0, 0.8333, 0.1514], ["Ga", 1.0, 0.3333, 0.1514], ["N", 0.0, 0.5, 0.1639], ["N", 0.1667, 0.8333, 0.1639], ["N", 0.0, 0.0, 0.1639], ["N", 0.1667, 0.3333, 0.1639], ["N", 0.3333, 0.6667, 0.1639], ["N", 0.3333, 0.1667, 0.1639], ["N", 0.5, 0.5, 0.1639], ["N", 0.6667, 0.8333, 0.1639], ["N", 0.5, 0.0, 0.1639], ["N", 0.6667, 0.3333, 0.1639], ["N", 0.8333, 0.6667, 0.1639], ["N", 0.8333, 0.1667, 0.1639], ["Ga", 0.0, 0.5, 0.2019], ["Ga", 0.1667, 0.8333, 0.2019], ["Ga", 0.0, 0.0, 0.2019], ["Ga", 0.1667, 0.3333, 0.2019], ["Ga", 0.3333, 0.6667, 0.2019], ["Ga", 0.3333, 0.1667, 0.2019], ["Ga", 0.5, 0.5, 0.2019], ["Ga", 0.6667, 0.8333, 0.2019], ["Ga", 0.5, 0.0, 0.2019], ["Ga", 0.6667, 0.3333, 0.2019], ["Ga", 0.8333, 0.6667, 0.2019], ["Ga", 0.8333, 0.1667, 0.2019], ["N", 0.1667, 0.6667, 0.2144], ["N", 0.3333, 1.0, 0.2144], ["N", 0.1667, 0.1667, 0.2144], ["N", 0.3333, 0.5, 0.2144], ["N", 0.5, 0.8333, 0.2144], ["N", 0.5, 0.3333, 0.2144], ["N", 0.6667, 0.6667, 0.2144], ["N", 0.8333, 1.0, 0.2144], ["N", 0.6667, 0.1667, 0.2144], ["N", 0.8333, 0.5, 0.2144], ["N", 0.0, 0.8333, 0.2144], ["N", 1.0, 0.3333, 0.2144], ["H", 0.3333, 1.0, 0.2342], ["H", 0.1667, 0.1667, 0.2342], ["H", 0.3333, 0.5, 0.2342], ["H", 0.5, 0.8333, 0.2342], ["H", 0.6667, 0.6667, 0.2342], ["H", 0.6667, 0.1667, 0.2342], ["H", 0.8333, 0.5, 0.2342], ["H", 0.0, 0.8333, 0.2342], ["H", 1.0, 0.3333, 0.2342], ["O", 0.4638, 0.6288, 0.8099], ["Ba", 0.1024, 0.8985, 0.728], ["Ba", 0.2925, 0.0263, 0.9336], ["O", 0.0408, 0.8567, 0.9064], ["O", 0.5842, 0.2224, 0.7087], ["O", 0.6359, 0.7918, 0.7217], ["O", 0.3002, 0.2216, 0.7968], ["O", 0.8279, 0.0011, 0.8137], ["Ba", 0.2837, 0.7939, 0.6681], ["Ba", 0.7461, 0.4283, 0.744], ["O", 0.0615, 0.668, 0.8543], ["Si", 0.4948, 0.8266, 0.953], ["O", 0.3337, 0.3876, 0.5712], ["Si", 0.0662, 0.6715, 0.7734], ["Ba", 0.1891, 0.9443, 0.8651], ["Ba", 0.4931, 0.4653, 0.9371], ["O", 0.7443, 0.9123, 0.864], ["Ba", 0.8445, 0.4105, 0.6053], ["O", 0.0375, 0.6019, 0.7434], ["O", 0.928, 0.2731, 0.6399], ["O", 0.827, 0.6341, 0.5836], ["Ba", 0.7002, 0.1905, 0.6666], ["O", 0.9454, 0.3921, 0.8496], ["O", 0.2175, 0.5864, 0.7118], ["Ba", 0.01, 0.225, 0.8763], ["O", 0.1996, 0.5395, 0.8723], ["O", 0.4019, 0.9598, 0.8335], ["O", 0.7327, 0.3181, 0.7898], ["Si", 0.6601, 0.6566, 0.7213], ["O", 0.6745, 0.6831, 0.9118], ["Ba", 0.1372, 0.4072, 0.6702], ["O", 0.7734, 0.1433, 0.8976], ["Ba", 0.5715, 0.7474, 0.6657], ["O", 0.4225, 0.1582, 0.8842], ["O", 0.5244, 0.9678, 0.6416], ["O", 0.8454, 0.2032, 0.5814], ["Si", 0.4718, 0.0911, 0.7265], ["Ba", 0.1679, 0.5415, 0.9319], ["O", 0.5181, 0.9793, 0.5809], ["O", 0.7386, 0.7224, 0.6394], ["O", 0.8861, 0.1772, 0.9634], ["O", 0.9704, 0.4955, 0.9629], ["Ba", 0.9375, 0.1292, 0.7199], ["Ba", 0.6312, 0.1247, 0.8587], ["O", 0.3651, 0.6832, 0.9659], ["Ba", 0.9919, 0.8336, 0.612], ["O", 0.6153, 0.3388, 0.646], ["Ba", 0.8358, 0.5275, 0.8206], ["Ba", 0.6865, 0.7523, 0.787], ["Si", 0.0689, 0.4897, 0.7265], ["O", 0.055, 0.214, 0.9231], ["O", 0.1684, 0.3367, 0.966], ["Ba", 0.2877, 0.7095, 0.8227], ["Ba", 0.4115, 0.7806, 0.7411], ["O", 0.0841, 0.5069, 0.5807], ["Ba", 0.0836, 0.281, 0.6023], ["Ba", 0.4272, 0.3004, 0.6839], ["O", 0.3708, 0.1427, 0.74], ["Ba", 0.7976, 0.9452, 0.9195], ["O", 0.9412, 0.4095, 0.7058], ["Ba", 0.8248, 0.5965, 0.671], ["Ba", 0.4393, 0.1054, 0.6077], ["O", 0.6718, 0.5111, 0.978], ["Ba", 0.4662, 0.1149, 0.7915], ["Ba", 0.9307, 0.7043, 0.9434], ["O", 0.6106, 0.3149, 0.5811], ["O", 0.4195, 0.4054, 0.884], ["Si", 0.0455, 0.528, 0.8688], ["O", 0.0664, 0.3739, 0.7468], ["O", 0.2164, 0.8166, 0.7725], ["O", 0.0144, 0.0237, 0.8479], ["O", 0.3387, 0.6014, 0.6432], ["O", 0.1683, 0.2294, 0.6975], ["O", 0.4959, 0.97, 0.9628], ["Ba", 0.5883, 0.5382, 0.6056], ["O", 0.0654, 0.7556, 0.6538], ["O", 0.2032, 0.8599, 0.5841], ["Ba", 0.9306, 0.2791, 0.7937], ["O", 0.8258, 0.7046, 0.717], ["O", 0.4764, 0.8059, 0.9221], ["O", 0.5849, 0.7476, 0.5803], ["O", 0.939, 0.7027, 0.7784], ["Ba", 0.0768, 0.9861, 0.7968], ["Ba", 0.5033, 0.6914, 0.8807], ["O", 0.3909, 0.2241, 0.965], ["O", 0.8202, 0.7686, 0.8317], ["Si", 0.5149, 0.3291, 0.8822], ["O", 0.1597, 0.8252, 0.9632], ["O", 0.0418, 0.06, 0.7533], ["O", 0.5751, 0.5542, 0.6963], ["O", 0.3697, 0.9496, 0.7094], ["O", 0.5991, 0.5622, 0.7479], ["O", 0.0053, 0.0363, 0.5838], ["O", 0.6266, 0.3866, 0.9065], ["Ba", 0.2882, 0.3146, 0.7514], ["O", 0.0272, 0.045, 0.9635], ["Ba", 0.3279, 0.7148, 0.5988], ["Ba", 0.8213, 0.6444, 0.881], ["Ba", 0.7172, 0.9777, 0.6066], ["O", 0.64, 0.8346, 0.9642], ["O", 0.0622, 0.5593, 0.794], ["Si", 0.0378, 0.1933, 0.9539], ["Si", 0.8467, 0.9256, 0.8401], ["Ba", 0.3896, 0.4012, 0.8307], ["Ba", 0.7671, 0.2902, 0.9309], ["O", 0.5496, 0.0472, 0.7483], ["O", 0.9733, 0.5096, 0.8978], ["O", 0.6017, 0.3764, 0.8542]]}, "structure_after_r2scan": {"lattice_angstrom": [[9.567, 5.524, 0.0], [-9.567, 5.524, 0.0], [0.0, 0.0, 51.447]], "sites_fractional": [["Ga", 0.0128, 0.4972, 0.5477], ["Ga", 0.1674, 0.8394, 0.5493], ["Ga", 0.9931, 0.9994, 0.549], ["Ga", 0.1871, 0.3399, 0.5434], ["Ga", 0.3331, 0.6725, 0.5355], ["Ga", 0.333, 0.1683, 0.5393], ["Ga", 0.4797, 0.4877, 0.544], ["Ga", 0.6513, 0.8137, 0.5475], ["Ga", 0.5067, 0.0015, 0.5462], ["Ga", 0.6614, 0.3291, 0.5471], ["Ga", 0.8312, 0.6568, 0.548], ["Ga", 0.8338, 0.1687, 0.5465], ["N", 0.1653, 0.6732, 0.533], ["N", 0.3359, 0.0011, 0.5337], ["N", 0.1624, 0.1614, 0.5324], ["N", 0.3336, 0.5085, 0.5287], ["N", 0.5021, 0.8362, 0.5313], ["N", 0.4991, 0.3338, 0.5314], ["N", 0.6602, 0.6523, 0.5339], ["N", 0.8226, 0.991, 0.5351], ["N", 0.6678, 0.1684, 0.5328], ["N", 0.8386, 0.4928, 0.5348], ["N", 0.9971, 0.8326, 0.5354], ["N", 0.0106, 0.3305, 0.5334], ["Ga", 0.1625, 0.6673, 0.4946], ["Ga", 0.3336, 0.998, 0.4952], ["Ga", 0.1638, 0.1647, 0.4944], ["Ga", 0.3336, 0.4994, 0.492], ["Ga", 0.5039, 0.8368, 0.4938], ["Ga", 0.5021, 0.3346, 0.4939], ["Ga", 0.6669, 0.6653, 0.4959], ["Ga", 0.8318, 0.9988, 0.4966], ["Ga", 0.6673, 0.1676, 0.4955], ["Ga", 0.8338, 0.4989, 0.4965], ["Ga", 0.9991, 0.8334, 0.4968], ["Ga", 0.0006, 0.3329, 0.4956], ["N", 0.0, 0.5, 0.4824], ["N", 0.1667, 0.8333, 0.4824], ["N", 0.0, 0.0, 0.4824], ["N", 0.1667, 0.3333, 0.4824], ["N", 0.3333, 0.6667, 0.4824], ["N", 0.3333, 0.1667, 0.4824], ["N", 0.5, 0.5, 0.4824], ["N", 0.6667, 0.8333, 0.4824], ["N", 0.5, 0.0, 0.4824], ["N", 0.6667, 0.3333, 0.4824], ["N", 0.8333, 0.6667, 0.4824], ["N", 0.8333, 0.1667, 0.4824], ["Ga", 0.0, 0.5, 0.4444], ["Ga", 0.1667, 0.8333, 0.4444], ["Ga", 0.0, 0.0, 0.4444], ["Ga", 0.1667, 0.3333, 0.4444], ["Ga", 0.3333, 0.6667, 0.4444], ["Ga", 0.3333, 0.1667, 0.4444], ["Ga", 0.5, 0.5, 0.4444], ["Ga", 0.6667, 0.8333, 0.4444], ["Ga", 0.5, 0.0, 0.4444], ["Ga", 0.6667, 0.3333, 0.4444], ["Ga", 0.8333, 0.6667, 0.4444], ["Ga", 0.8333, 0.1667, 0.4444], ["N", 0.1667, 0.6667, 0.432], ["N", 0.3333, 1.0, 0.432], ["N", 0.1667, 0.1667, 0.432], ["N", 0.3333, 0.5, 0.432], ["N", 0.5, 0.8333, 0.432], ["N", 0.5, 0.3333, 0.432], ["N", 0.6667, 0.6667, 0.432], ["N", 0.8333, 1.0, 0.432], ["N", 0.6667, 0.1667, 0.432], ["N", 0.8333, 0.5, 0.432], ["N", 0.0, 0.8333, 0.432], ["N", 1.0, 0.3333, 0.432], ["Ga", 0.1667, 0.6667, 0.3939], ["Ga", 0.3333, 1.0, 0.3939], ["Ga", 0.1667, 0.1667, 0.3939], ["Ga", 0.3333, 0.5, 0.3939], ["Ga", 0.5, 0.8333, 0.3939], ["Ga", 0.5, 0.3333, 0.3939], ["Ga", 0.6667, 0.6667, 0.3939], ["Ga", 0.8333, 1.0, 0.3939], ["Ga", 0.6667, 0.1667, 0.3939], ["Ga", 0.8333, 0.5, 0.3939], ["Ga", 0.0, 0.8333, 0.3939], ["Ga", 1.0, 0.3333, 0.3939], ["N", 0.0, 0.5, 0.3815], ["N", 0.1667, 0.8333, 0.3815], ["N", 0.0, 0.0, 0.3815], ["N", 0.1667, 0.3333, 0.3815], ["N", 0.3333, 0.6667, 0.3815], ["N", 0.3333, 0.1667, 0.3815], ["N", 0.5, 0.5, 0.3815], ["N", 0.6667, 0.8333, 0.3815], ["N", 0.5, 0.0, 0.3815], ["N", 0.6667, 0.3333, 0.3815], ["N", 0.8333, 0.6667, 0.3815], ["N", 0.8333, 0.1667, 0.3815], ["Ga", 0.0, 0.5, 0.3434], ["Ga", 0.1667, 0.8333, 0.3434], ["Ga", 0.0, 0.0, 0.3434], ["Ga", 0.1667, 0.3333, 0.3434], ["Ga", 0.3333, 0.6667, 0.3434], ["Ga", 0.3333, 0.1667, 0.3434], ["Ga", 0.5, 0.5, 0.3434], ["Ga", 0.6667, 0.8333, 0.3434], ["Ga", 0.5, 0.0, 0.3434], ["Ga", 0.6667, 0.3333, 0.3434], ["Ga", 0.8333, 0.6667, 0.3434], ["Ga", 0.8333, 0.1667, 0.3434], ["N", 0.1667, 0.6667, 0.331], ["N", 0.3333, 1.0, 0.331], ["N", 0.1667, 0.1667, 0.331], ["N", 0.3333, 0.5, 0.331], ["N", 0.5, 0.8333, 0.331], ["N", 0.5, 0.3333, 0.331], ["N", 0.6667, 0.6667, 0.331], ["N", 0.8333, 1.0, 0.331], ["N", 0.6667, 0.1667, 0.331], ["N", 0.8333, 0.5, 0.331], ["N", 0.0, 0.8333, 0.331], ["N", 1.0, 0.3333, 0.331], ["H", 0.3333, 1.0, 0.3112], ["H", 0.1667, 0.1667, 0.3112], ["H", 0.3333, 0.5, 0.3112], ["H", 0.5, 0.8333, 0.3112], ["H", 0.6667, 0.6667, 0.3112], ["H", 0.6667, 0.1667, 0.3112], ["H", 0.8333, 0.5, 0.3112], ["H", 0.0, 0.8333, 0.3112], ["H", 1.0, 0.3333, 0.3112], ["Ga", 0.9989, 0.5011, 0.9976], ["Ga", 0.1703, 0.8307, 0.9978], ["Ga", 0.0011, 0.0015, 0.0003], ["Ga", 0.17, 0.333, 0.0001], ["Ga", 0.3346, 0.6655, 0.0022], ["Ga", 0.339, 0.1712, 0.9977], ["Ga", 0.5163, 0.5007, 0.003], ["Ga", 0.6639, 0.8366, 0.0006], ["Ga", 0.4985, 0.9995, 0.9992], ["Ga", 0.6648, 0.3503, 0.0007], ["Ga", 0.8161, 0.6497, 0.003], ["Ga", 0.8394, 0.1711, 0.9989], ["N", 0.1665, 0.664, 0.0123], ["N", 0.3334, 0.0008, 0.0115], ["N", 0.1696, 0.1655, 0.0123], ["N", 0.341, 0.4983, 0.0115], ["N", 0.4998, 0.8364, 0.0137], ["N", 0.4971, 0.3301, 0.0152], ["N", 0.6667, 0.6761, 0.0147], ["N", 0.8326, 0.0016, 0.0122], ["N", 0.6687, 0.1744, 0.0089], ["N", 0.8378, 0.4984, 0.0145], ["N", 0.9936, 0.8265, 0.0101], ["N", 0.004, 0.3371, 0.0121], ["Ga", 0.1654, 0.6661, 0.05], ["Ga", 0.3333, 0.0004, 0.0495], ["Ga", 0.1682, 0.167, 0.05], ["Ga", 0.3339, 0.4991, 0.0503], ["Ga", 0.5002, 0.8342, 0.0509], ["Ga", 0.4989, 0.3316, 0.0518], ["Ga", 0.6668, 0.6686, 0.0519], ["Ga", 0.8333, 0.0003, 0.0502], ["Ga", 0.667, 0.1679, 0.0492], ["Ga", 0.8347, 0.4992, 0.0514], ["Ga", 0.0, 0.8328, 0.0495], ["Ga", 0.0005, 0.3346, 0.0498], ["N", 0.0, 0.5, 0.0629], ["N", 0.1667, 0.8333, 0.0629], ["N", 0.0, 0.0, 0.0629], ["N", 0.1667, 0.3333, 0.0629], ["N", 0.3333, 0.6667, 0.0629], ["N", 0.3333, 0.1667, 0.0629], ["N", 0.5, 0.5, 0.0629], ["N", 0.6667, 0.8333, 0.0629], ["N", 0.5, 0.0, 0.0629], ["N", 0.6667, 0.3333, 0.0629], ["N", 0.8333, 0.6667, 0.0629], ["N", 0.8333, 0.1667, 0.0629], ["Ga", 0.0, 0.5, 0.101], ["Ga", 0.1667, 0.8333, 0.101], ["Ga", 0.0, 0.0, 0.101], ["Ga", 0.1667, 0.3333, 0.101], ["Ga", 0.3333, 0.6667, 0.101], ["Ga", 0.3333, 0.1667, 0.101], ["Ga", 0.5, 0.5, 0.101], ["Ga", 0.6667, 0.8333, 0.101], ["Ga", 0.5, 0.0, 0.101], ["Ga", 0.6667, 0.3333, 0.101], ["Ga", 0.8333, 0.6667, 0.101], ["Ga", 0.8333, 0.1667, 0.101], ["N", 0.1667, 0.6667, 0.1134], ["N", 0.3333, 1.0, 0.1134], ["N", 0.1667, 0.1667, 0.1134], ["N", 0.3333, 0.5, 0.1134], ["N", 0.5, 0.8333, 0.1134], ["N", 0.5, 0.3333, 0.1134], ["N", 0.6667, 0.6667, 0.1134], ["N", 0.8333, 1.0, 0.1134], ["N", 0.6667, 0.1667, 0.1134], ["N", 0.8333, 0.5, 0.1134], ["N", 0.0, 0.8333, 0.1134], ["N", 1.0, 0.3333, 0.1134], ["Ga", 0.1667, 0.6667, 0.1514], ["Ga", 0.3333, 1.0, 0.1514], ["Ga", 0.1667, 0.1667, 0.1514], ["Ga", 0.3333, 0.5, 0.1514], ["Ga", 0.5, 0.8333, 0.1514], ["Ga", 0.5, 0.3333, 0.1514], ["Ga", 0.6667, 0.6667, 0.1514], ["Ga", 0.8333, 1.0, 0.1514], ["Ga", 0.6667, 0.1667, 0.1514], ["Ga", 0.8333, 0.5, 0.1514], ["Ga", 0.0, 0.8333, 0.1514], ["Ga", 1.0, 0.3333, 0.1514], ["N", 0.0, 0.5, 0.1639], ["N", 0.1667, 0.8333, 0.1639], ["N", 0.0, 0.0, 0.1639], ["N", 0.1667, 0.3333, 0.1639], ["N", 0.3333, 0.6667, 0.1639], ["N", 0.3333, 0.1667, 0.1639], ["N", 0.5, 0.5, 0.1639], ["N", 0.6667, 0.8333, 0.1639], ["N", 0.5, 0.0, 0.1639], ["N", 0.6667, 0.3333, 0.1639], ["N", 0.8333, 0.6667, 0.1639], ["N", 0.8333, 0.1667, 0.1639], ["Ga", 0.0, 0.5, 0.2019], ["Ga", 0.1667, 0.8333, 0.2019], ["Ga", 0.0, 0.0, 0.2019], ["Ga", 0.1667, 0.3333, 0.2019], ["Ga", 0.3333, 0.6667, 0.2019], ["Ga", 0.3333, 0.1667, 0.2019], ["Ga", 0.5, 0.5, 0.2019], ["Ga", 0.6667, 0.8333, 0.2019], ["Ga", 0.5, 0.0, 0.2019], ["Ga", 0.6667, 0.3333, 0.2019], ["Ga", 0.8333, 0.6667, 0.2019], ["Ga", 0.8333, 0.1667, 0.2019], ["N", 0.1667, 0.6667, 0.2144], ["N", 0.3333, 1.0, 0.2144], ["N", 0.1667, 0.1667, 0.2144], ["N", 0.3333, 0.5, 0.2144], ["N", 0.5, 0.8333, 0.2144], ["N", 0.5, 0.3333, 0.2144], ["N", 0.6667, 0.6667, 0.2144], ["N", 0.8333, 1.0, 0.2144], ["N", 0.6667, 0.1667, 0.2144], ["N", 0.8333, 0.5, 0.2144], ["N", 0.0, 0.8333, 0.2144], ["N", 1.0, 0.3333, 0.2144], ["H", 0.3333, 1.0, 0.2342], ["H", 0.1667, 0.1667, 0.2342], ["H", 0.3333, 0.5, 0.2342], ["H", 0.5, 0.8333, 0.2342], ["H", 0.6667, 0.6667, 0.2342], ["H", 0.6667, 0.1667, 0.2342], ["H", 0.8333, 0.5, 0.2342], ["H", 0.0, 0.8333, 0.2342], ["H", 1.0, 0.3333, 0.2342], ["O", 0.4519, 0.611, 0.8205], ["Ba", 0.0652, 0.8717, 0.7281], ["Ba", 0.3361, 0.023, 0.9322], ["O", 0.0722, 0.8056, 0.9075], ["O", 0.5376, 0.2015, 0.7079], ["O", 0.606, 0.7833, 0.7153], ["O", 0.2633, 0.2091, 0.7957], ["O", 0.8159, 0.9651, 0.8115], ["Ba", 0.2416, 0.7551, 0.6673], ["Ba", 0.6994, 0.4103, 0.7431], ["O", 0.0403, 0.6352, 0.851], ["Si", 0.485, 0.8105, 0.9539], ["O", 0.3295, 0.3808, 0.5709], ["Si", 0.0255, 0.6398, 0.7723], ["Ba", 0.1749, 0.9229, 0.8643], ["Ba", 0.4917, 0.4722, 0.9357], ["O", 0.7397, 0.9361, 0.8623], ["Ba", 0.8409, 0.4111, 0.6072], ["O", 0.9821, 0.5621, 0.7429], ["O", 0.8843, 0.2367, 0.639], ["O", 0.8195, 0.6326, 0.583], ["Ba", 0.6578, 0.1602, 0.6675], ["O", 0.9114, 0.3563, 0.8442], ["O", 0.1688, 0.5561, 0.7115], ["Ba", 0.9725, 0.2006, 0.8766], ["O", 0.1805, 0.4966, 0.86], ["O", 0.3713, 0.945, 0.8314], ["O", 0.6961, 0.2989, 0.7879], ["Si", 0.6246, 0.6453, 0.7194], ["O", 0.6889, 0.6841, 0.9096], ["Ba", 0.0905, 0.3762, 0.67], ["O", 0.7297, 0.131, 0.8986], ["Ba", 0.5413, 0.7256, 0.6632], ["O", 0.3988, 0.1457, 0.8828], ["O", 0.4856, 0.9325, 0.6406], ["O", 0.8415, 0.2026, 0.581], ["Si", 0.4278, 0.0662, 0.7253], ["Ba", 0.1604, 0.5895, 0.9298], ["O", 0.5126, 0.9782, 0.5807], ["O", 0.7214, 0.7041, 0.6391], ["O", 0.8732, 0.1674, 0.9634], ["O", 0.9674, 0.5053, 0.9629], ["Ba", 0.888, 0.0886, 0.7195], ["Ba", 0.6086, 0.1163, 0.8577], ["O", 0.3531, 0.6705, 0.9665], ["Ba", 0.9761, 0.8225, 0.6127], ["O", 0.575, 0.3095, 0.6457], ["Ba", 0.801, 0.5003, 0.8207], ["Ba", 0.6579, 0.7132, 0.7916], ["Si", 0.0198, 0.4548, 0.726], ["O", 0.0188, 0.1697, 0.9223], ["O", 0.1549, 0.3174, 0.9642], ["Ba", 0.2648, 0.6919, 0.8197], ["Ba", 0.3793, 0.7574, 0.7382], ["O", 0.0756, 0.5032, 0.581], ["Ba", 0.0755, 0.2791, 0.6021], ["Ba", 0.3855, 0.2792, 0.6824], ["O", 0.3267, 0.113, 0.7401], ["Ba", 0.7528, 0.9376, 0.9183], ["O", 0.8932, 0.3725, 0.705], ["Ba", 0.7842, 0.5633, 0.6709], ["Ba", 0.427, 0.1009, 0.6072], ["O", 0.6676, 0.5078, 0.9775], ["Ba", 0.434, 0.103, 0.7902], ["Ba", 0.9402, 0.7649, 0.9457], ["O", 0.6089, 0.3144, 0.5811], ["O", 0.4097, 0.3992, 0.8852], ["Si", 0.0295, 0.4908, 0.8621], ["O", 0.0213, 0.3397, 0.7457], ["O", 0.1747, 0.7843, 0.769], ["O", 0.002, 0.0087, 0.8478], ["O", 0.3003, 0.5696, 0.6426], ["O", 0.1246, 0.1976, 0.696], ["O", 0.4983, 0.9596, 0.9636], ["Ba", 0.5772, 0.5283, 0.6043], ["O", 0.0181, 0.6785, 0.6482], ["O", 0.1947, 0.8594, 0.5842], ["Ba", 0.8968, 0.2563, 0.7931], ["O", 0.7887, 0.6847, 0.7164], ["O", 0.4632, 0.7929, 0.923], ["O", 0.5794, 0.7454, 0.58], ["O", 0.9003, 0.673, 0.7789], ["Ba", 0.0532, 0.9665, 0.796], ["Ba", 0.5225, 0.6777, 0.8715], ["O", 0.3959, 0.2142, 0.9644], ["O", 0.7873, 0.7453, 0.8389], ["Si", 0.4978, 0.3164, 0.8824], ["O", 0.1738, 0.8296, 0.963], ["O", 0.0053, 0.0343, 0.7525], ["O", 0.5395, 0.5321, 0.6956], ["O", 0.3275, 0.9273, 0.7073], ["O", 0.5578, 0.5663, 0.7473], ["O", 0.0006, 0.0344, 0.5838], ["O", 0.6075, 0.3647, 0.9071], ["Ba", 0.2396, 0.2848, 0.7495], ["O", 0.0087, 0.0274, 0.9642], ["Ba", 0.3191, 0.7143, 0.5998], ["Ba", 0.8246, 0.6079, 0.8838], ["Ba", 0.7111, 0.9807, 0.6071], ["O", 0.6283, 0.8124, 0.9646], ["O", 0.032, 0.5327, 0.7927], ["Si", 0.0199, 0.1744, 0.9531], ["Si", 0.8338, 0.9128, 0.8407], ["Ba", 0.3196, 0.3625, 0.8349], ["Ba", 0.7716, 0.2996, 0.9315], ["O", 0.5084, 0.0207, 0.7463], ["O", 0.973, 0.4619, 0.8925], ["O", 0.5862, 0.3649, 0.8548]]}, "definitions": "The barrier for holes is the channel's valence edge less the insulator's, and that for electrons is the insulator's conduction edge less the channel's. By our own rule, the glass's valence edge passes over one filled level for every 20 anions, which in oxides usually puts it 0.2 to 0.7 eV under the highest, and with nitrogen can put it further. Its conduction edge passes over up to as many empty levels that are spread over fewer than ten atoms.", "run_times": ["r²SCAN and HSE06 on the channel's crystal (4 atoms): 11 s on 16 vCPUs (Intel Xeon).", "melt, quench and vibrations of the glass with PET-MAD, 6 runs (99 atoms): 1,339 to 1,842 s each on 4 vCPUs (AMD EPYC).", "r²SCAN relaxation of the glass in the DFT code, 6 runs (99 atoms): 392 to 1,253 s each on 16 vCPUs (Intel Xeon).", "levels of the glass in the DFT code, once with HSE06 and twice with dielectric-dependent PBE0, 6 runs (99 atoms): 491 to 1,026 s each on 16 vCPUs (Intel Xeon).", "melt and quench of the insulator on the channel with PET-MAD, 10 runs (276 atoms): 1,271 to 3,115 s each on 16 vCPUs (AMD EPYC).", "r²SCAN relaxation of the stack in the DFT code, 10 runs (366 atoms): 627 to 1,611 s each on 16 vCPUs (Intel Xeon)."]}